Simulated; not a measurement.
{"formula": "SrNiCu2Ga4", "space_group": "R-3m", "property": "plasma frequency and Fermi velocity", "method": {"name": "r²SCAN", "program": "The DFT code and BoltzTraP2 26.3.1", "known_error": "In our tests on 28 metals, its plasma frequencies missed the measured ones by 13% in the median and were mostly too high, most of all in the magnets Fe and FeSn, at 1.7 and 2.6 times the measured."}, "notes": ["BoltzTraP2 interpolated the bands from 198 irreducible k-points. The sums over the Fermi surface are at 300 K, without spin–orbit coupling. The plasma frequency is Drude's, unscreened. All electrons are taken to have one mean free path λ, which isn't calculated. Correlations that make electrons heavier are left out."], "values": {"plasma_frequency_eV": 5.38, "rms_fermi_velocity_1e5_m_per_s": 7.49, "resistivity_times_mean_free_path_1e-16_ohm_m2": 13.3, "lowest_plasma_frequency_eV": 1.77, "highest_plasma_frequency_eV": 6.47, "resistivity_times_mean_free_path_along_best_axis_1e-16_ohm_m2": 9.39, "resistivity_times_mean_free_path_along_worst_axis_1e-16_ohm_m2": 83.9}, "structure": {"cell": {"a": 4.114, "c": 28.083}, "sites": [["Sr", "3a", 0, 0, 0], ["Ni", "3b", 0, 0, 0.5], ["Cu", "6c", 0, 0, 0.2267], ["Ga", "6c", 0, 0, 0.1335], ["Ga", "6c", 0, 0, 0.4102]], "relaxed_in": "r²SCAN", "starting_structure": "a calculated one from the Alexandria database"}, "ground_state": {"method": "r²SCAN", "program": "dft", "energy_above_hull_meV_per_atom": 91, "magnetic_order": "none"}, "notes_on_the_results": {"notes": ["The plasma frequency is 6.47 eV in the ab plane and 1.77 along c, with a root mean square of 5.38. On their own k-mesh, these sums have 0.34 states per eV and atom at the Fermi level.", "The resistivity times λ is 9.39 × 10⁻¹⁶ Ω m² in the ab plane and 83.9 along c, with a harmonic mean of 13.3."]}, "run_times": {"this_property": ["r²SCAN single point with band energies (8 atoms, 392 k-points, bands at 72 k-points): 18 s on 4 vCPUs (AMD EPYC).", "r²SCAN single point with band energies, 2 runs (8 atoms, 392 k-points): 20 s (bands at 320 k-points) and 21 s (bands at 198 k-points) on 16 vCPUs (AMD EPYC).", "BoltzTraP2, band interpolation and Boltzmann transport, 2 runs (8 atoms, 6 bands): 8 s (198 irreducible k-points) and 9 s (72 irreducible k-points) on 4 vCPUs (AMD EPYC).", "Together these used 13 vCPU-minutes."]}}